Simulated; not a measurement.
{"formula": "La3IrIn2", "space_group": "Cmmm", "property": "plasma frequency and Fermi velocity", "method": {"name": "r²SCAN", "program": "The DFT code and BoltzTraP2 26.3.1", "known_error": "In our tests on 28 metals, its plasma frequencies missed the measured ones by 13% in the median and were mostly too high, most of all in the magnets Fe and FeSn, at 1.7 and 2.6 times the measured."}, "notes": ["BoltzTraP2 interpolated the bands from 3553 irreducible k-points. The sums over the Fermi surface are at 300 K, without spin–orbit coupling. The plasma frequency is Drude's, unscreened. All electrons are taken to have one mean free path λ, which isn't calculated. Correlations that make electrons heavier are left out."], "structure": {"cell": {"a": 5.402, "b": 17.233, "c": 3.963}, "sites": [["La", "2a", 0, 0, 0], ["La", "4j", 0, 0.3704, 0.5], ["Ir", "2b", 0.5, 0, 0], ["In", "4i", 0, 0.1987, 0]], "relaxed_in": "r²SCAN", "starting_structure": "a calculated one from the Alexandria database"}, "values": {"plasma_frequency_eV": 3.47, "rms_fermi_velocity_1e5_m_per_s": 3.87, "resistivity_times_mean_free_path_1e-16_ohm_m2": 17.3, "lowest_plasma_frequency_eV": 2.46, "highest_plasma_frequency_eV": 4.64, "resistivity_times_mean_free_path_along_best_axis_1e-16_ohm_m2": 10.6, "resistivity_times_mean_free_path_along_worst_axis_1e-16_ohm_m2": 29.2}, "ground_state": {"method": "r²SCAN", "program": "dft", "energy_above_hull_meV_per_atom": 97, "magnetic_order": "none"}, "notes_on_the_results": {"notes": ["The plasma frequency is 4.64 eV along c, 2.92 along a and 2.46 along b, with a root mean square of 3.47. On their own k-mesh, these sums have 0.95 states per eV and atom at the Fermi level.", "The resistivity times λ is 10.6 × 10⁻¹⁶ Ω m² along c, 22.3 along a and 29.2 along b, with a harmonic mean of 17.3."]}, "run_times": {"this_property": ["r²SCAN single point with band energies (6 atoms, 280 k-points, bands at 79 k-points): 26 s on 4 vCPUs (AMD EPYC).", "r²SCAN single point with band energies, 9 runs (6 atoms, 280 k-points): from 10 s (bands at 320 k-points) to 28 s (bands at 1,776 k-points) on 16 vCPUs, summing to 2.5 min.", "BoltzTraP2, band interpolation and Boltzmann transport, 4 runs (6 atoms, 5 bands): from 3 s (198 irreducible k-points) to 8 s (1,300 irreducible k-points) on 4 vCPUs (Intel Xeon), summing to 19 s.", "BoltzTraP2, band interpolation and Boltzmann transport (6 atoms, 5 bands, 3,553 irreducible k-points): 37 s on 32 vCPUs (Intel Xeon).", "Together these used 62 vCPU-minutes."]}}